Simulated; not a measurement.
{"formula": "BiTiTeO6", "space_group": "P-31c", "property": "refractive index and optical absorption", "method": {"name": "r²SCAN by independent particles, moved to HSE06's gap, without excitons, local fields, phonons or spin–orbit coupling", "program": "dft", "known_error": "In our test on PbTe, whose gap spin–orbit coupling nearly closes, this method falsely made it a solar cell of 28% efficiency."}, "notes": ["Spin–orbit coupling, which is left out, may change the gap and this spectrum.", "The onsets share the error of HSE06's gap. We have no test on such magnets, and in our tests on 44 magnetic insulators of 3d metals HSE06 missed the measured gap by 0.7 eV on average.", "Coordinates of k are in the reciprocal axes of the conventional cell.", "The remaining notes are on the crystal's structure and ground state.", "r²SCAN can choose the wrong magnetic order, or give one to a crystal that really has none."], "caution": "Some of these results are doubtful; see the notes after them.", "values": {"refractive_index_at_long_wavelengths": 3.05, "electronic_permittivity": 9.35, "refractive_index_at_589_nm": 1.85, "refractive_index_at_589_nm_by_polarisation": {"across c": 1.6, "along c": 2.35}, "birefringence_at_long_wavelengths": 0.343, "birefringence_at_589_nm": 0.749, "abbe_number": null, "onset_of_direct_absorption_at_1_per_μm_eV": 0.97, "onset_above_band_gap_eV": 0.3, "onset_of_direct_absorption_at_10_per_μm_eV": 0.97, "direct_absorption_at_589_nm_per_μm": 45, "efficiency_of_an_ideal_solar_cell_0.5_μm_thick_by_direct_absorption_percent": 12.4}, "structure": {"cell": {"a": 5.302, "c": 9.88}, "sites": [["Bi", "2b", 0, 0, 0], ["Ti", "2c", "1/3", "2/3", 0.25], ["Te", "2d", "2/3", "1/3", 0.25], ["O", "12i", 0.0054, 0.3705, 0.1405]], "relaxed_in": "r²SCAN", "starting_structure": "a calculated one from the Alexandria database"}, "ground_state": {"method": "r²SCAN", "program": "dft", "energy_above_hull_meV_per_atom": 128, "magnetic_order": "antiferromagnetic"}, "notes_on_the_results": {"notes": ["Spin–orbit coupling takes much of r²SCAN's gap, so this spectrum, which lacks it, may be far from the real one.", "Every transition is moved up by 0.58 eV, which makes the least direct gap 0.97 eV, as in HSE06. The band gap in HSE06 is 0.67 eV, and without phonons nothing is absorbed between the two.", "The transition across r²SCAN's least direct gap, at a point near k = (0.66, −0.31, 0.4), is forbidden or nearly so: its Kane energy 2|p|²/m is under 0.01 eV. No transition at that point up to 3.0 eV higher has a mean Kane energy of 1 eV. But absorption is strong just above that gap, so the transition across the least direct gap doesn't describe the edge.", "Up to 8 eV, the mean ε₂, smoothed by 0.1 eV, has 5 peaks, of which the lowest in energy and the most prominent are 13 at 1.0 eV, 12 at 2.0 eV, 3.3 at 3.5 eV and 7.1 at 5.9 eV.", "Light of 589 nm lies above the direct gap, so the index there is the real part of a complex one, which we haven't tested and which can change fast with the wavelength. The mean index doesn't rise from 656 nm to 486, where it is 3.40 and 1.64, so it has no Abbe number.", "The mean indices, the absorption, its onsets and the efficiency are from n and k averaged over the three principal polarisations, whose permittivities are the eigenvalues of the complex tensor. The electronic permittivity is the mean of those eigenvalues in the static limit, and so needn't be the mean index squared. At 589 nm the three polarisations have indices of 1.60, 1.60 and 2.35, and coefficients 4πk/λ of 65, 65 and 3.5 per μm. Where the polarisations differ much, a real film or powder can be far from their mean, depending on its grains' size and orientation. Strong transitions at lower photon energies push at least one polarisation's ε₁ near or below zero there. Local fields and those transitions' lifetimes would move and weaken that resonance, so the values at this wavelength are only rough.", "Sunlight (AM1.5G) offers 61.1 mA/cm² above the band gap of 0.67 eV, of which a film 500 nm thick on a mirror, with no reflection at its front, absorbs 35.4 by direct transitions. With only the radiative loss of a perfect absorber with that gap, a film's efficiency would be 12.4%. That is as uncertain as the absorption near the edge.", "The shift exceeds the gap that it corrects, so the strength of the absorption near the edge is uncertain. Where that absorption is strong, the index is uncertain too, even at long wavelengths. In a magnet one shift for all transitions is crude, and those within an ion's own shell, which colour many such crystals, are missing. With Bi, spin–orbit coupling could lower the edge by anything from almost nothing to about 1.2 eV, and no value from this spectrum is corrected for that. If p, d or f levels of Bi and Te form a band edge, spin–orbit coupling mixes them, which can brighten a weak or forbidden transition, though not one that parity forbids.", "The remaining notes are on the crystal's structure and ground state.", "In r²SCAN, a gap as narrow as this crystal's is often half the real one, or less."]}, "run_times": {"this_property": ["HSE06 single point with band energies, 3 runs (18 atoms, 48 k-points, spin-polarised): from 92 s (bands at 7 k-points) to 1.7 min (bands at 3 k-points) on 16 vCPUs (AMD EPYC), summing to 4.8 min.", "PBEsol+U single point, 2 runs (18 atoms, 12 k-points, spin-polarised): 10 to 11 s each on 4 vCPUs (AMD EPYC).", "PBEsol+U search for the lowest filling of the orbitals (18 atoms, 12 k-points, spin-polarised, light settings): 10 s on 4 vCPUs (AMD EPYC).", "r²SCAN single point with independent-particle optics (18 atoms, 196 k-points, 142 bands, k·p interpolation between the k-points, spin-polarised): 40 s on 16 vCPUs (AMD EPYC).", "r²SCAN single point with independent-particle optics (18 atoms, 196 k-points, 1 k-point for the optics, 31 empty bands, spin-polarised): 30 s on 16 vCPUs (AMD EPYC).", "Together these used 97 vCPU-minutes."]}}